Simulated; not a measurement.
{"formula": "K2Tl3OsO6", "space_group": "C2/m", "property": "magnetic ordering temperature, exchange couplings and magnons", "method": {"name": "r²SCAN linear response, with a classical Monte Carlo", "program": "The DFT code and UppASD 6.0.2"}, "notes": ["These values belong to the calculated collinear order, which may well not be the real one, and another order would have others.", "The spins are turned slightly, with all the electrons free to relax, and the energy is mapped on E = −Σ J e·e over pairs of unit vectors, so a positive J favours parallel spins.", "The Curie–Weiss temperature is much rougher than an ordering temperature, and can have the wrong sign where couplings compete.", "A coupling's neighbours are the number of such pairs that an atom of its first site has, on average.", "The values leave out spin–orbit coupling.", "The remaining notes are on the crystal's structure and ground state.", "Without a U, r²SCAN can turn an insulating oxide or halide with moments into a metal.", "The magnetic orders were compared without spin–orbit coupling, which is strong on Os, and can change which is lowest.", "r²SCAN can give a metal moments that are too large, or that the real one lacks, and can choose the wrong order."], "caution": "Some of these results are doubtful; see the notes after them.", "structure": {"cell": {"a": 6.355, "b": 11.257, "c": 6.104, "beta": 107.43}, "sites": [["K", "4g", 0, 0.17, 0], ["Tl", "2c", 0, 0, 0.5], ["Tl", "4h", 0, 0.3426, 0.5], ["Os", "2b", 0, 0.5, 0], ["O", "4i", 0.3262, 0, 0.2202], ["O", "8j", 0.1819, 0.3827, 0.1789]], "relaxed_in": "r²SCAN", "starting_structure": "a calculated one from the Alexandria database"}, "values": {"curie_temperature_K": 127, "mean_field_temperature_K": 243, "curie_weiss_temperature_K": 243, "model_keeps_the_order": true, "magnon_bandwidth_meV": 233, "spin_wave_stiffness_meV_Å2": 508, "exchange_stiffness_pJ_per_m": 0.98, "mean_spins_with_what_they_induce_μB": {"Os": 1.0}, "chief_couplings": [{"pair": "Os–Os", "distance_Å": 6.1, "neighbours": 2, "J_meV": 25.5}, {"pair": "Os–Os", "distance_Å": 6.46, "neighbours": 4, "J_meV": 1.3}, {"pair": "Os–Os", "distance_Å": 8.21, "neighbours": 4, "J_meV": 1.1}, {"pair": "Os–Os", "distance_Å": 9.52, "neighbours": 4, "J_meV": 0.8}]}, "ground_state": {"method": "r²SCAN", "program": "dft", "energy_above_hull_meV_per_atom": 19, "magnetic_order": "ferromagnetic"}, "notes_on_the_results": {"notes": ["An oxide or a halide without a gap is often a false metal, whose couplings can be far from the real crystal's.", "In this calculation it is a metal.", "All of one atom's couplings add up to: Os +62.8 meV. The model fades them out between 12 and 24 Å, and each sum is of the faded ones, though the chief couplings are given whole.", "In the model this order is stable against every small turn, so no spiral, canting or other order lies lower.", "Moments this small change their size as they turn, which the model leaves out, so the temperatures may be wrong by a factor of two or more.", "The magnons are from linear spin-wave theory without anisotropy. Their stiffness is the geometric mean of three principal values that run from 130 to 1900 meV Å². The higher magnons would be broadened by the electrons' spin flips. The model holds these small moments at a fixed size, so its magnons may be far off.", "The response is on a k-mesh of 512 points, with a smearing of 0.1 eV.", "A metal's distant couplings converge slowly. In our test on 142 metals of up to 16 atoms, by the force theorem, a k-mesh 1.5 times as fine, with the couplings faded out by 36 Å, changed the mean-field temperature by a median 1%. It changed those stiffnesses and magnon speeds that we would give as values by a median 3%, and one in ten by over 14%, and it reversed the order's stability against small turns in 9 of the metals.", "The remaining notes are on the crystal's structure and ground state.", "The ground state's Fermi level lies about 0.5 eV above a gap of about 0.3 eV, with 1 electron between them for every 12 atoms."]}, "run_times": {"this_property": ["r²SCAN single point (12 atoms, 80 k-points, spin-polarised, light settings): 24 s on 4 vCPUs (Intel Xeon).", "r²SCAN single point with exchange couplings (12 atoms, 8×8×8 k-mesh, spin-polarised): 12 min on 8 vCPUs (Intel Xeon).", "UppASD, classical Heisenberg Monte Carlo temperature scan with the model's ground state and spin waves (1 spin and 139 couplings per cell, supercells of some thousands of spins): 2.4 min on 2 vCPUs (AMD EPYC).", "Together these used 99 vCPU-minutes."]}}